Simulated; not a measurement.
{"formula": "Ti6GeSb2", "space_group": "P-62m", "property": "optical response and colour of a metal", "method": {"name": "r²SCAN", "program": "dft", "known_error": "In our tests on 21 metals, its reflectance near 633 nm missed the measured one by 4 percentage points in the median, but by 19 to 28 in copper, TiN and AuAl₂, and in an earlier test by 38 in VN."}, "notes": ["The spectrum is that of independent particles, without local fields or spin–orbit coupling. The free electrons' damping isn't calculated, but taken as 0.1 eV. The transitions between bands are smeared by 0.1 eV, and their lifetimes, which would smooth peaks and dips, are left out.", "A reflectance is a flat surface's at normal incidence, and the colour is that of its mirror reflection in daylight. They and ε are means over polarisations. The film is free-standing and has that mean ε, and the sunlight is AM1.5G. The sphere is far smaller than the wavelength, and a value for a range is a mean over photon energy. The dip is the lowest clear local minimum from 390 to 750 nm, and its place is only rough.", "The lowest plasmon is taken as the first energy at which ε₁ rises through zero with an ε₂ under 2, or under 5 if that zero is sharp. The strongest peak of energy loss can lie far higher. Over 8 eV ε₁ often grazes zero, so the plasmon can be many eV wide, and another zero could have counted. Its energy hasn't been tested against measurement."], "values": {"unscreened_plasma_energy_of_free_electrons_eV": 1.52, "least_unscreened_plasma_energy_over_polarisations_eV": 1.45, "polarisation_of_plasmon_and_onset": "along c", "lowest_plasmon_eV": 17.8, "interband_onset_eV": null, "reflectance_percent": {"450 nm": 43, "550 nm": 44, "633 nm": 55, "650 nm": 57}, "permittivity_at_633_nm": {"ε1": -3.9, "ε2": 15}, "dip_in_reflectance": {"wavelength_nm": 520, "reflectance_percent": 43}, "interband_ε2": {"0.5 eV": 50, "0.75 eV": 49, "1 eV": 41, "1.25 eV": 40, "1.5 eV": 35, "2 eV": 14, "3 eV": 14, "5 eV": 11}, "plasmonic_quality_−ε1/ε2_at_633_nm": 0.26, "colour_CIELAB": {"L*": 74, "a*": 6, "b*": 3, "C*": 7}, "sunlight_absorbed_by_an_opaque_piece_percent": 44, "daylight_through_a_10_nm_film_percent": 33, "width_of_hyperbolic_range_eV": 0.0, "absorption_of_a_small_sphere_in_water_um2_per_um3": {"400 to 700 nm": 17, "700 to 1350 nm": 4.0}, "mean_interband_ε2_from_800_to_2500_nm": 43}, "structure": {"cell": {"a": 7.076, "c": 3.731}, "sites": [["Ti", "3f", 0.3925, 0, 0], ["Ti", "3g", 0.7592, 0, 0.5], ["Ge", "1a", 0, 0, 0], ["Sb", "2d", "1/3", "2/3", 0.5]], "relaxed_in": "r²SCAN", "starting_structure": "a calculated one from the Open Quantum Materials Database"}, "ground_state": {"method": "r²SCAN", "program": "dft", "energy_above_hull_meV_per_atom": 0, "magnetic_order": "none"}, "notes_on_the_results": {"notes": ["The free electrons' plasma energy is 1.52 eV (1.4 across c and 1.6 along c). The plasmon is given for light polarised along c, where the crystal conducts best. That polarisation's ε₁ first rises through zero at 0.14 eV, but with an ε₂ of 100 that is too damped to count as a plasmon. The lowest zero that is sharp, or has little loss, is the plasmon at 17.80 eV.", "Up to 8 eV, the mean ε₂ of the transitions between bands has local peaks of 12 at 4.8 eV and 10 at 6.6 eV. For light polarised along c, the ε₂ of the transitions between bands is already over 1 at 0.3 eV, the lowest energy that is looked at, so no onset is given. A clear window, in which it stays under 1 just above the plasmon, is looked for only where the plasmon lies under 5 eV.", "At 633 nm, depending on the polarisation, it reflects 57% across c and 51% along c, a contrast of 6 points.", "Between 0.5 and 5 eV, a small sphere of it in water absorbs with its most prominent peak at 3.81 eV, where its cross-section for each volume is 47 μm² per μm³ and ε is −0.89 + 7.0i for the polarisation that absorbs most. The sphere's plasmon needs ε₁ near −3.5 and a small ε₂.", "From 6.16 eV to 6.58 eV, ε₁ is negative for one polarisation and positive for another, and that is the widest of several such stretches. But to count as hyperbolic it has to be larger in size than ε₂ in both, and no such range is 0.05 eV wide. Within that stretch it comes nearest at 6.42 eV, where ε is 1.5 + 8.6i across c and −1.4 + 8.2i along c."]}, "run_times": {"this_property": ["r²SCAN single point with independent-particle optics (9 atoms, 432 k-points, 137 bands, k·p interpolation between the k-points): 95 s on 4 vCPUs (AMD EPYC)."]}}